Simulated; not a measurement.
{"property": "hyperfine couplings of a paramagnetic defect, as ESR and ENDOR would see them", "host": "monoclinic HfO₂", "formula": "HfO2", "defect": "Sc on a site of Hf next to Si on a site of Hf", "symbol": "Sc_Hf–Si_Hf", "charge": -2, "spin_S": "1/2", "method": "Every coupling is calculated by DFT, and not measured, in the plane-wave PAW program VASP 6.6.1 (a patched build), with the tensors as in Szász, Hornos, Marsman and Gali (Phys. Rev. B 88, 075202). Each is under its method's name: the screened hybrid HSE06; DD-PBE0, an unscreened hybrid with a share of 1/ε∞ = 0.22 of exact exchange (with ε∞ from r²SCAN in our DFT code); the meta-GGA r²SCAN; or the GGA PBEsol. With less exact exchange a trapped carrier tends to spread further. The cell has 144 sites, on r²SCAN's lattice from our DFT code, with the Γ point alone, a cutoff of 400 eV and the PAW files Hf_sv, O, Sc_sv and Si_GW. The starting structure and the spin came from an earlier search over sites, shapes and spins, in r²SCAN and HSE06 in our DFT code. HSE06 relaxed it at that spin, aiming at forces under 0.05 eV/Å. Each method was then made self-consistent at that one structure and spin, from HSE06's orbitals. The contact term includes VASP's perturbative term for the core's polarisation at O and Sc, which VASP finds with a GGA's potential in every method. It leaves out the frozen core's polarisation at Hf and Si. No quadrupole coupling is given for Hf, as the field gradient there depends too much on the PAW file or on spin–orbit coupling. The calculation is scalar-relativistic, with no spin–orbit coupling, and so has no g shift and no orbital term. It has no vibrations either. Nuclear spins, moments and abundances are from EasySpin's table, after Stone (IAEA INDC(NDS)-0658 and 0650).", "lab_check": "For nuclei other than transition-metal guests' own, the method passed its check against 73 measured couplings of 45 centres: HSE06's median error in a coupling's size was 7%, with 65 within 30%. DD-PBE0's was 7%, r²SCAN's 10% and PBEsol's 19%. HSE06's median error in 16 measured quadrupole couplings' sizes was 8%, and 58 of 71 centres had the point group of their source's model. Signs weren't checked, and many of the measured values were read from abstracts or from others' tables. Another 8 measured centres have no finished calculation.", "known_error": "In tests in HSE06 on a few centres, the largest coupling of the atom with the most spin changed by up to 7% in a cell twice as large (5 centres, in SiC, AlN, Si₃N₄ and HfO₂), by up to 3% with a higher cutoff and finer grids (9 centres), and by under 1% when relaxed further (10). In the first two of those tests, weaker couplings changed by up to 11% and 6%. All of those were at the Γ point. For five more centres in smaller cells of InGaZnO₄, In₂O₃ and ZnO, three of them at a mean-value point, the higher cutoff and finer grids changed none by over 4%. In narrower gaps the spin reaches further, and the errors are larger: for Se⁺ in Si, in PBEsol, 512 sites on a mesh changed the nearest Si's coupling by about 20%, and a weaker one by over a factor of two. Each PAW file was tested on a few small radicals or free ions, against all-electron X2C in PySCF in the same functional, with the coupling's operator by our own code. Each isotope below has VASP's error in a for the worst test with s-like spin, and for the worst with pure p or d spin, whose a comes from polarisation alone, where there was such a test. Those errors are percentages of the all-electron HSE06 value, and a positive one lies on the side away from zero. With p or d spin, much of r²SCAN's and PBEsol's difference from HSE06 in a is this error in the core's treatment, so b and the atoms' spins compare the functionals more fairly. The field gradients weren't tested in that way. Quadrupole couplings of B, Zn, Ga, Ge and In may be somewhat off. Searching 61 defects again, with three times the random moves, found a lower state at 7 of their 183 stable charges (4%).", "definitions": "Couplings are for H = S·A·I, with the state's whole spin S, and include the sign of the isotope's magnetic moment. The isotropic part a is the contact term. The axial part b is half of the dipolar principal value of largest size, so an axial tensor has a + 2b along its axis and a − b across it. At g = 2, 28.0 MHz splits a line by 1 mT. Vzz is the electric field gradient's principal value of largest size, and η is |Vxx − Vyy|/|Vzz|. In the methods other than HSE06, b and Vzz are from the principal values whose axes lie nearest to HSE06's. An atom's spin is the net spin, in electrons, of all the space that is nearer to it than to any other atom, so a vacancy's is shared among its neighbours. The parts by angular momentum are those within its PAW sphere, which misses much of a diffuse orbital and can take in some of a neighbour's. Places are in Å from the defect's middle. They and the axes are in the Cartesian frame of the primitive cell below. A small v is a vacancy.", "structure_in_HSE06": {"in_words": "One Sc lies on a 7-fold site of Hf, with 7 O at 2.05 to 2.31 Å. One Si lies 0.65 Å from a 7-fold site of Hf, with 3 O at 1.66 to 1.68 Å. Those two atoms are 2.88 Å apart.", "atoms_as_element_x_y_z_spin": ["Sc -0.97 0.31 -1.02 0.00", "Si 0.97 -0.31 1.02 0.61", "O -0.23 0.84 0.98 0.06", "O 0.36 -1.59 1.92 0.05", "O 0.79 -0.85 -0.56 0.05", "O 0.28 1.80 -1.68 0.00", "O -1.59 -1.19 -2.40 0.00", "O -2.49 1.43 0.03 0.00", "O -2.07 1.37 -2.63 0.00", "O -2.03 -1.30 0.25 0.00", "O 3.29 -1.38 0.09 0.04", "O 2.76 1.52 -0.05 0.04", "O 2.29 1.43 2.76 0.05", "O 2.80 -1.31 3.00 0.03"]}, "spin_on_all_atoms_by_element": {"HSE06": {"Hf": 0.04, "O": 0.34, "Sc": 0.0, "Si": 0.61}, "DD-PBE0": {"Hf": 0.04, "O": 0.35, "Sc": 0.0, "Si": 0.61}, "r²SCAN": {"Hf": 0.05, "O": 0.34, "Sc": 0.0, "Si": 0.61}, "PBEsol": {"Hf": 0.07, "O": 0.36, "Sc": 0.0, "Si": 0.56}}, "isotopes": {"²⁹Si": {"I": "1/2", "γ/2π_MHz/T": -8.465, "natural_abundance_percent": 4.6832, "tests_on_radicals": {"with s-like spin": {"all_electron_a_in_HSE06_MHz": -416, "VASP's_error_percent": {"HSE06": 1, "r²SCAN": -5, "PBEsol": 2}}, "with pure p spin": {"all_electron_a_in_HSE06_MHz": -145, "VASP's_error_percent": {"HSE06": 3, "r²SCAN": -15, "PBEsol": 8}}, "VASP's_error_in_b_in_HSE06_percent": -1}}, "⁴⁵Sc": {"I": "7/2", "γ/2π_MHz/T": 10.359, "Q_barn": -0.22, "natural_abundance_percent": 100.0, "tests_on_radicals": {"with pure d spin": {"all_electron_a_in_HSE06_MHz": -230, "VASP's_error_percent": {"HSE06": 3, "r²SCAN": -24, "PBEsol": 4}}, "with s-like spin": {"all_electron_a_in_HSE06_MHz": 1569, "VASP's_error_percent": {"HSE06": -4, "r²SCAN": 1, "PBEsol": -4}}, "VASP's_error_in_b_in_HSE06_percent": 13}}, "¹⁷O": {"I": "5/2", "γ/2π_MHz/T": -5.774, "Q_barn": -0.0256, "natural_abundance_percent": 0.038, "tests_on_radicals": {"with s-like spin": {"all_electron_a_in_HSE06_MHz": -275, "VASP's_error_percent": {"HSE06": 3, "r²SCAN": 15, "PBEsol": 6}}, "with pure p spin": {"all_electron_a_in_HSE06_MHz": -58.8, "VASP's_error_percent": {"HSE06": 5, "r²SCAN": 69, "PBEsol": 19}}, "VASP's_error_in_b_in_HSE06_percent": 2}}, "¹⁷⁷Hf": {"I": "7/2", "γ/2π_MHz/T": 1.728, "Q_barn": 3.37, "natural_abundance_percent": 18.6, "tests_on_radicals": {"with pure d spin": "none", "with s-like spin": {"all_electron_a_in_HSE06_MHz": 511, "VASP's_error_percent": {"HSE06": 10, "r²SCAN": 10, "PBEsol": 12}}, "VASP's_error_in_b_in_HSE06_percent": -7}}}, "about_the_shells": "No symmetry was imposed on the runs. The approximate point group has those of the crystal's operations that keep the nearby atoms within 0.07 Å (0.2 Å in a flexible network, if its bonds match), and the main spins and their couplings within 15%, in HSE06 or on a mesh if one was run. Spins and tensors are averaged over it, since the supercell and its k-point often have less symmetry than the defect. Where they split like nuclei by more than that, the group found is too low. A shell is the nuclei of one element that lie about as far from the defect's middle and whose principal values match within about 5% of the largest, by symmetry or by chance. Its values are their mean, and its place, neighbours and axis are those of one of them. Only the defect's own atoms, those with the most spin and the most strongly coupled are given, and none that lies nearly as close to the defect's image in the next cell. The values are for one frozen structure, whose spin can be gathered on fewer atoms than ESR finds. A real centre that hops or tunnels between like distortions shows their average, and one on another of the host's sites may differ.", "approximate_point_group": "C1", "shells": [{"nucleus": "²⁹Si", "count": 1, "role": "the defect's own and the one with the most spin in HSE06", "place_Å": "0.97 -0.31 1.02", "neighbours": "3 O at 1.66 to 1.68 Å", "spin_on_each_atom": {"HSE06": 0.613, "DD-PBE0": 0.61, "r²SCAN": 0.612, "PBEsol": 0.565}, "spin_in_its_sphere_in_HSE06": {"s": 0.174, "p": 0.177, "d": 0.008}, "isotropic_a_MHz": {"HSE06": -1630, "DD-PBE0": -1623, "r²SCAN": -1625, "PBEsol": -1513}, "axial_b_MHz": {"HSE06": -61.2, "DD-PBE0": -60.8, "r²SCAN": -60.4, "PBEsol": -54.5}, "principal_values_in_HSE06_MHz": [-1753, -1570, -1569], "axis_of_b_in_HSE06": "0.91 0.28 0.30"}, {"nucleus": "⁴⁵Sc", "count": 1, "role": "the defect's own", "place_Å": "-0.97 0.31 -1.02", "from_the_nearest_atom_with_the_most_spin_Å": 2.88, "neighbours": "7 O at 2.05 to 2.31 Å", "spin_on_each_atom": {"HSE06": 0.001, "DD-PBE0": 0.002, "r²SCAN": 0.002, "PBEsol": 0.003}, "spin_in_its_sphere_in_HSE06": {"s": 0.001}, "isotropic_a_MHz": {"HSE06": 6.23, "DD-PBE0": 6.43, "r²SCAN": 6.6, "PBEsol": 7.9}, "core's_part_of_a_in_HSE06_MHz": -0.04, "axial_b_MHz": {"HSE06": 0.73, "DD-PBE0": 0.74, "r²SCAN": 0.76, "PBEsol": 0.86}, "principal_values_in_HSE06_MHz": [7.69, 5.66, 5.34], "axis_of_b_in_HSE06": "0.88 -0.14 0.45", "quadrupole_coupling_eQVzz/h_MHz": {"HSE06": -10.6, "DD-PBE0": -10.6, "r²SCAN": -10.7, "PBEsol": -10.4}, "η_in_HSE06": 0.63}, {"nucleus": "¹⁷O", "count": 1, "place_Å": "0.36 -1.59 1.92", "from_the_nearest_atom_with_the_most_spin_Å": 1.68, "neighbours": "1 Si at 1.68 Å and 2 Hf at 2.11 to 2.19 Å", "spin_on_each_atom": {"HSE06": 0.053, "DD-PBE0": 0.054, "r²SCAN": 0.051, "PBEsol": 0.053}, "spin_in_its_sphere_in_HSE06": {"s": 0.007, "p": 0.036}, "isotropic_a_MHz": {"HSE06": -65.8, "DD-PBE0": -65.6, "r²SCAN": -66.9, "PBEsol": -63.7}, "core's_part_of_a_in_HSE06_MHz": 5.29, "axial_b_MHz": {"HSE06": -8.48, "DD-PBE0": -8.49, "r²SCAN": -8.31, "PBEsol": -7.87}, "principal_values_in_HSE06_MHz": [-82.7, -58.0, -56.6], "axis_of_b_in_HSE06": "0.70 0.69 -0.21", "quadrupole_coupling_eQVzz/h_MHz": {"HSE06": -3.26, "DD-PBE0": -3.24, "r²SCAN": -3.1, "PBEsol": -3.07}, "η_in_HSE06": 0.65}, {"nucleus": "¹⁷O", "count": 1, "place_Å": "-0.23 0.84 0.98", "from_the_nearest_atom_with_the_most_spin_Å": 1.66, "neighbours": "1 Si at 1.66 Å, 1 Hf at 2.07 Å and 1 Sc at 2.19 Å", "spin_on_each_atom": {"HSE06": 0.055, "DD-PBE0": 0.056, "r²SCAN": 0.054, "PBEsol": 0.056}, "spin_in_its_sphere_in_HSE06": {"s": 0.006, "p": 0.041}, "isotropic_a_MHz": {"HSE06": -50.4, "DD-PBE0": -50.1, "r²SCAN": -51.7, "PBEsol": -48.1}, "core's_part_of_a_in_HSE06_MHz": 6.65, "axial_b_MHz": {"HSE06": -9.36, "DD-PBE0": -9.38, "r²SCAN": -9.22, "PBEsol": -8.89}, "principal_values_in_HSE06_MHz": [-69.1, -41.5, -40.6], "axis_of_b_in_HSE06": "0.94 -0.16 0.30", "quadrupole_coupling_eQVzz/h_MHz": {"HSE06": -3.15, "DD-PBE0": -3.11, "r²SCAN": -2.94, "PBEsol": -2.82}, "η_in_HSE06": 0.3}, {"nucleus": "¹⁷O", "count": 1, "place_Å": "2.29 1.43 2.76", "from_the_nearest_atom_with_the_most_spin_Å": 2.8, "neighbours": "3 Hf at 2.07 to 2.13 Å", "spin_on_each_atom": {"HSE06": 0.049, "DD-PBE0": 0.049, "r²SCAN": 0.048, "PBEsol": 0.049}, "spin_in_its_sphere_in_HSE06": {"s": 0.005, "p": 0.019}, "isotropic_a_MHz": {"HSE06": -42.2, "DD-PBE0": -42.1, "r²SCAN": -45.3, "PBEsol": -39.5}, "core's_part_of_a_in_HSE06_MHz": 2.57, "axial_b_MHz": {"HSE06": -4.18, "DD-PBE0": -4.21, "r²SCAN": -4.23, "PBEsol": -3.97}, "principal_values_in_HSE06_MHz": [-50.6, -38.1, -37.9], "axis_of_b_in_HSE06": "0.36 0.65 0.67", "quadrupole_coupling_eQVzz/h_MHz": {"HSE06": 1.01, "DD-PBE0": 0.99, "r²SCAN": 0.97, "PBEsol": 0.77}, "η_in_HSE06": 0.46}, {"nucleus": "¹⁷O", "count": 1, "place_Å": "0.79 -0.85 -0.56", "from_the_nearest_atom_with_the_most_spin_Å": 1.68, "neighbours": "1 Si at 1.68 Å, 1 Hf at 2.09 Å and 1 Sc at 2.15 Å", "spin_on_each_atom": {"HSE06": 0.05, "DD-PBE0": 0.05, "r²SCAN": 0.048, "PBEsol": 0.05}, "spin_in_its_sphere_in_HSE06": {"s": 0.004, "p": 0.037}, "isotropic_a_MHz": {"HSE06": -33.2, "DD-PBE0": -33.0, "r²SCAN": -34.5, "PBEsol": -30.3}, "core's_part_of_a_in_HSE06_MHz": 6.25, "axial_b_MHz": {"HSE06": -8.59, "DD-PBE0": -8.59, "r²SCAN": -8.39, "PBEsol": -8.04}, "principal_values_in_HSE06_MHz": [-50.4, -24.9, -24.3], "axis_of_b_in_HSE06": "0.59 0.33 0.73", "quadrupole_coupling_eQVzz/h_MHz": {"HSE06": -2.54, "DD-PBE0": -2.52, "r²SCAN": -2.39, "PBEsol": -2.3}, "η_in_HSE06": 0.8}, {"nucleus": "¹⁷O", "count": 1, "place_Å": "2.76 1.52 -0.05", "from_the_nearest_atom_with_the_most_spin_Å": 2.78, "neighbours": "3 Hf at 2.06 to 2.15 Å", "spin_on_each_atom": {"HSE06": 0.035, "DD-PBE0": 0.035, "r²SCAN": 0.034, "PBEsol": 0.035}, "spin_in_its_sphere_in_HSE06": {"s": 0.003, "p": 0.011}, "isotropic_a_MHz": {"HSE06": -28.5, "DD-PBE0": -28.4, "r²SCAN": -30.7, "PBEsol": -26.9}, "core's_part_of_a_in_HSE06_MHz": 1.52, "axial_b_MHz": {"HSE06": -2.76, "DD-PBE0": -2.78, "r²SCAN": -2.78, "PBEsol": -2.52}, "principal_values_in_HSE06_MHz": [-34.0, -25.8, -25.7], "axis_of_b_in_HSE06": "0.47 0.73 -0.50", "quadrupole_coupling_eQVzz/h_MHz": {"HSE06": -0.76, "DD-PBE0": -0.78, "r²SCAN": -0.86, "PBEsol": -0.87}, "η_in_HSE06": 0.63}, {"nucleus": "¹⁷⁷Hf", "count": 1, "place_Å": "-1.37 -2.76 1.64", "from_the_nearest_atom_with_the_most_spin_Å": 3.44, "neighbours": "7 O at 2.03 to 2.25 Å", "spin_on_each_atom": {"HSE06": 0.009, "DD-PBE0": 0.01, "r²SCAN": 0.01, "PBEsol": 0.012}, "spin_in_its_sphere_in_HSE06": {"p": 0.001, "d": 0.01}, "isotropic_a_MHz": {"HSE06": 14.4, "DD-PBE0": 14.6, "r²SCAN": 13.6, "PBEsol": 14.5}, "axial_b_MHz": {"HSE06": 0.97, "DD-PBE0": 0.98, "r²SCAN": 0.86, "PBEsol": 1.02}, "principal_values_in_HSE06_MHz": [16.4, 13.7, 13.3], "axis_of_b_in_HSE06": "0.82 0.55 0.17"}], "agreement_between_methods": {"about": "Each is against HSE06. The overlap is 1 − Σ|s − s′|/Σ(|s| + |s′|) over all atoms, and is 1 where their spins are the same. The counts and the mean are over the shells above that have a principal value of 5 MHz or more in HSE06, and the mean is of the changes' sizes, in the principal value whose axis lies nearest to that of HSE06's largest. DD-PBE0 has nearly HSE06's share of exact exchange in this host, so their agreement is little test.", "DD-PBE0": {"overlap_of_the_atoms'_spins": 1.0, "shells_with_the_same_sign_of_a": "8 of 8", "same_strongest_shell": true, "mean_change_in_the_largest_principal_value_percent": 1}, "r²SCAN": {"overlap_of_the_atoms'_spins": 0.99, "shells_with_the_same_sign_of_a": "8 of 8", "same_strongest_shell": true, "mean_change_in_the_largest_principal_value_percent": 4}, "PBEsol": {"overlap_of_the_atoms'_spins": 0.95, "shells_with_the_same_sign_of_a": "8 of 8", "same_strongest_shell": true, "mean_change_in_the_largest_principal_value_percent": 8}}, "host_crystal": {"space_group": "P2_1/c", "primitive_cell_Å": ["5.1136 0.0000 -0.0068", "0.0000 5.1816 0.0000", "-0.8647 0.0000 5.2237"], "supercell_matrix": [[-1, 2, -1], [1, 2, 1], [2, -1, -1]], "nearest_image_Å": 12.4}, "run_times": ["a rough start in PBEsol or PBEsol+U, an HSE06 relaxation, and the couplings in HSE06 and then in the three other methods, in VASP (144 atoms): 8,234 s on 16 vCPUs (AMD EPYC)."]}